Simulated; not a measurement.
{"formula": "C8H12O3", "space_group": "P-1", "property": "effective masses", "method": {"name": "r²SCAN+rVV10 without spin–orbit coupling or phonons, as the bare bands' conductivity masses, averaged over each edge's carriers at 300 K", "program": "The DFT code and BoltzTraP2 26.3.1"}, "notes": ["A carrier's mass is the harmonic mean over directions.", "The distance to the next band is the least at one k-point, among the states within 0.1 eV of the edge.", "A density-of-states mass gives the effective density of states at 300 K, and can lie under the conductivity mass where a band isn't parabolic.", "Values are capped at 50 mₑ. A heavier mass is only rough, and the interpolation's noise can make it far too light.", "Coordinates of k are in the reciprocal axes of the conventional cell.", "The remaining notes are on the crystal's structure and ground state.", "In a crystal of molecules, the gap in r²SCAN+rVV10 was typically 35 to 45% narrower than by G₀W₀ in our tests."], "values": {"electron_mass_mₑ": 28, "electron_masses_by_direction_mₑ": {"at 12° from [011]": 17, "at 11° from [1−11]": 28, "at 22° from [110]": "over 50"}, "electron_density_of_states_mass_mₑ": 18, "effective_density_of_conduction_states_at_300_K_per_cm3": 2e+21, "conduction_bottom_at": "zone-boundary point k = (0.5, 0, −0.5)", "distance_to_the_next_conduction_band_eV": 0.0, "hole_mass_mₑ": 10, "hole_masses_by_direction_mₑ": {"at 3° from a": 6.5, "at 5° from the normal to the ab plane": 8.6, "at 3° from the normal to the ac plane": "over 50"}, "hole_density_of_states_mass_mₑ": 9.6, "effective_density_of_valence_states_at_300_K_per_cm3": 7.4e+20, "valence_top_at": "near k = (−0.42, 0.11, 0.5)", "distance_to_the_next_valence_band_eV": 0.06}, "structure": {"cell": {"a": 5.782, "b": 7.076, "c": 10.348, "alpha": 90.57, "beta": 101.86, "gamma": 112.35}, "sites": [["C", "2i", 0.0387, 0.2511, 0.2738], ["C", "2i", 0.1196, 0.7404, 0.3646], ["C", "2i", 0.2237, 0.6658, 0.1561], ["C", "2i", 0.2435, 0.4446, 0.3488], ["C", "2i", 0.2869, 0.6573, 0.3054], ["C", "2i", 0.3157, 0.2993, 0.2751], ["C", "2i", 0.3171, 0.8689, 0.0999], ["C", "2i", 0.4241, 0.7123, 0.0756], ["H", "2i", 0.0558, 0.8674, 0.6674], ["H", "2i", 0.0319, 0.5602, 0.1082], ["H", "2i", 0.0837, 0.7364, 0.8172], ["H", "2i", 0.2338, 0.296, 0.6544], ["H", "2i", 0.1875, 0.899, 0.0192], ["H", "2i", 0.2841, 0.4461, 0.4561], ["H", "2i", 0.38, 0.3471, 0.1852], ["H", "2i", 0.3671, 0.6307, 0.9777], ["H", "2i", 0.4106, 0.2125, 0.3335], ["H", "2i", 0.38, 0.2557, 0.8731], ["H", "2i", 0.4444, 1.0011, 0.1685], ["H", "2i", 0.4364, 0.1101, 0.5724], ["O", "2i", 0.1261, 0.3608, 0.6869], ["O", "2i", 0.2076, 0.8845, 0.4502], ["O", "2i", 0.4511, 0.2116, 0.6415]], "relaxed_in": "r²SCAN+rVV10", "starting_structure": "a measured one from the Crystallography Open Database"}, "ground_state": {"method": "r²SCAN+rVV10", "program": "dft", "energy_above_hull_meV_per_atom": 207, "magnetic_order": "none"}, "notes_on_the_results": {"notes": ["The conduction band comes within 0.02 eV of its bottom at a point near k = (−0.42, 0.11, 0.5) too.", "Electrons, whose edge lies at the zone-boundary point k = (0.5, 0, −0.5): 17.2 mₑ at 12° from [011], 28.3 at 11° from [1−11] and 72 at 22° from [110], with a harmonic mean of 28.0. Their band comes within 0.02 eV of that edge at a point near k = (−0.42, 0.11, 0.5), where the gap counts as direct. Their density-of-states mass, with all bands and valleys, is 18.2 mₑ. At the edge's own wavevector, the next band lies 0.05 eV higher. Among the states within 0.1 eV of the edge, that vertical distance falls to zero.", "Holes, whose edge lies at a point near k = (−0.42, 0.11, 0.5): 6.47 mₑ at 3° from a, 8.60 at 5° from the normal to the ab plane and 60 at 3° from the normal to the ac plane, with a harmonic mean of 10.4. Their density-of-states mass, with all bands and valleys, is 9.58 mₑ. At the edge's own wavevector, the next band lies 0.18 eV lower. Among the states within 0.1 eV of the edge, that vertical distance falls to about 0.06 eV.", "The remaining notes are on the crystal's structure and ground state.", "Its volume ends 6% smaller than in the measured structure from which it began. The calculation leaves out thermal and zero-point expansion."], "on_the_method": {"known_error": "We have no test on crystals of molecules or on bands as narrow as its electrons' and holes', whose masses depend strongly on the functional, and whose real carriers often hop as small polarons."}}, "run_times": {"this_property": ["r²SCAN+rVV10 single point with band energies, 5 runs (46 atoms, 32 k-points): from 8 s (bands at 71 k-points) to 81 s (bands at 320 k-points) on 16 vCPUs, summing to 2.6 min.", "BoltzTraP2, band interpolation and Boltzmann transport (46 atoms, 6 bands, 337 irreducible k-points): 3 s on 4 vCPUs (AMD EPYC).", "Together these used 43 vCPU-minutes."]}}